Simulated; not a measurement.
{"formula": "CsRbAt2O6", "space_group": "Pm", "property": "refractive index and optical absorption", "method": {"name": "r²SCAN by independent particles, moved to HSE06's gap, without excitons, local fields, phonons or spin–orbit coupling", "program": "dft", "known_error": "In our tests on 54 crystals with direct gaps over 1.2 eV, it missed the refractive index measured below the gap by 3% on average, while Abbe numbers were about a quarter too high, and absorption near the edge was often only half the measured."}, "notes": ["If p, d or f levels of At form a band edge, spin–orbit coupling mixes them, which can shrink the spread between polarisations.", "The onsets share the error of HSE06's gap. We have no test against measurement on compounds of Po or At, and in our tests on 56 of Tl, Pb or Bi, HSE06 without spin–orbit coupling missed the measured gap by 0.5 eV on average, and was usually too wide.", "Coordinates of k are in the reciprocal axes of the conventional cell.", "The remaining notes are on the crystal's structure and ground state.", "Nearly all the compounds of At from which the hull is built are copies of like elements' compounds, so a missing competing phase is likelier than usual.", "Spin–orbit coupling, left out unless a result names it, is strong in At. In our r²SCAN tests it raised four astatides' formation energies by 0.2 eV per At atom, lowered KAtF₄'s by as much, and narrowed the astatides' gaps by up to 0.9 eV.", "The gap in r²SCAN is typically 20 to 30% too narrow, by our tests.", "With spin–orbit coupling a gap in r²SCAN is usually too narrow, so it needn't be nearer the real one than the gap without."], "caution": "Some of these results are doubtful; see the notes after them.", "values": {"refractive_index_at_long_wavelengths": 2.15, "electronic_permittivity": 4.62, "refractive_index_at_589_nm": 2.27, "refractive_index_at_589_nm_by_polarisation": {"along c": 2.18, "along a": 2.29, "along b": 2.33}, "birefringence_at_long_wavelengths": 0.114, "birefringence_at_589_nm": 0.148, "abbe_number": 11, "onset_of_direct_absorption_at_1_per_μm_eV": 2.87, "onset_above_band_gap_eV": 0.07, "onset_of_direct_absorption_at_10_per_μm_eV": 3.54, "direct_absorption_at_589_nm_per_μm": 0, "efficiency_of_an_ideal_solar_cell_0.5_μm_thick_by_direct_absorption_percent": 6.1}, "structure": {"cell": {"a": 4.498, "b": 6.427, "c": 6.428, "beta": 90.2}, "sites": [["Cs", "1a", 0, 0, 0], ["Rb", "1b", -0.0016, 0.5, 0.5039], ["At", "1a", 0.5155, 0, 0.5132], ["At", "1b", 0.4831, 0.5, 0.0158], ["O", "1a", 0.9482, 0, 0.4903], ["O", "1b", 0.0508, 0.5, 0.988], ["O", "2c", 0.4948, 0.2286, 0.7118], ["O", "2c", 0.5034, 0.277, 0.2197]], "relaxed_in": "r²SCAN", "starting_structure": "a guess, made by putting other elements into another crystal's structure, with its cell estimated from like compounds, by learned potentials and a fit to DFT's volumes"}, "ground_state": {"method": "r²SCAN", "program": "dft", "energy_above_hull_meV_per_atom": 4, "magnetic_order": "none"}, "notes_on_the_results": {"notes": ["Every transition is moved up by 0.53 eV, which makes the least direct gap 2.80 eV, as in HSE06. That is also its band gap.", "The transition across r²SCAN's least direct gap, at the zone-boundary point k = (0.5, 0, 0), is allowed: its Kane energy 2|p|²/m is 2.45 eV, as a mean over polarisations.", "Some polarisation reaches 1 per μm at 2.81 eV, and at 3.03 eV all of them do, a spread of 0.22 eV. The first polarisation lies along b and the last nearly perpendicular to the ab plane, 90° apart.", "Up to 10 eV, the mean ε₂, smoothed by 0.1 eV, has a peak of 4.7 at 4.6 eV.", "Sunlight (AM1.5G) offers 3.1 mA/cm² above the band gap of 2.80 eV, of which a film 500 nm thick on a mirror, with no reflection at its front, absorbs 2.6. With only the radiative loss of a perfect absorber with that gap, a film's efficiency would be 6.1%.", "Spin–orbit coupling, which is left out, narrows the least direct gap by 0.99 eV, and may move the onsets by as much. The absorption at 589 nm could then be much stronger. The Abbe number would be lower, with the edge so near to blue light. A solar cell's efficiency could be far from this one."]}, "run_times": {"this_property": ["HSE06 single point with band energies (10 atoms, 54 k-points, bands at 1 k-point): 52 s on 16 vCPUs (Intel Xeon).", "r²SCAN single point with independent-particle optics, 2 runs (10 atoms, 90 k-points): 35 s (1 k-point for the optics, 17 empty bands) and 12 min (37 empty bands, k·p interpolation between the k-points) on 4 vCPUs (Intel Xeon).", "Together these used 63 vCPU-minutes."]}}